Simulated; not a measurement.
{"formula": "CeCrF5", "space_group": "C2/c", "property": "band gap", "method": {"name": "HSE06, without phonons or spin–orbit coupling", "program": "dft", "known_error": "In our tests on 44 magnetic insulators of 3d metals, HSE06 missed the measured gap, mostly an edge of absorption, by 0.7 eV on average, and was usually too wide."}, "notes": ["The least direct gap is taken within one spin.", "HSE06's band edges were sought on its k-mesh, at points where the ground state's bands lie at or near their edges, and where its own levels pointed to a narrower gap. So a place that symmetry doesn't fix is usually taken from those bands, and is only rough.", "Excitations within a partly filled d shell can absorb light far below this gap.", "Coordinates of k are in the reciprocal axes of the conventional cell.", "The remaining notes are on the crystal's structure and ground state.", "r²SCAN+U can choose the wrong magnetic order, or give one to a crystal that really has none."], "caution": "The crystal's structure or ground state is in some doubt; see the notes after the results.", "values": {"band_gap_eV": 3.77, "gap_type": "indirect", "valence_top_at": "near k = (0, 0.53, 0)", "conduction_bottom_at": "Γ", "least_direct_gap_eV": 3.81, "least_direct_gap_at": "Γ", "sizes_of_the_largest_moments_within_atomic_spheres_μB": {"Cr": 3.11, "Ce": 0.94}}, "structure": {"cell": {"a": 9.184, "b": 7.348, "c": 7.625, "beta": 113.32}, "sites": [["Ce", "4e", 0, 0.4429, 0.25], ["Cr", "4a", 0, 0, 0], ["F", "4e", 0, 0.1046, 0.25], ["F", "8f", 0.0128, 0.3217, 0.9643], ["F", "8f", 0.2295, 0.0364, 0.6214]], "relaxed_in": "r²SCAN+U (U = 1 eV on Ce and 1 eV on Cr)", "starting_structure": "a calculated one from the Alexandria database"}, "ground_state": {"method": "r²SCAN+U", "program": "dft", "energy_above_hull_meV_per_atom": 90, "band_gap_eV": 1.83, "magnetic_order": "ferromagnetic", "kind_of_order_is_decided_in_this_method": false}, "notes_on_the_results": {"notes": ["Both edges belong to the majority spin.", "The remaining notes are on the crystal's structure and ground state.", "The lowest calculated mixture of competing phases rests on the fitted energy of Cr, with which that metal's compounds are usually off by 0.1 eV for each of its atoms, and seldom by over 0.3. Alloys and other metal-rich compounds of Cr are left out in r²SCAN+U, and one of them might lower the mixture.", "The magnetic order is undecided, since the lowest states are too close to rank with confidence."]}, "run_times": {"this_property": ["HSE06 single point with band energies (14 atoms, 45 k-points, bands at 10 k-points, spin-polarised): 6.8 min on 16 vCPUs (Intel Xeon)."]}}